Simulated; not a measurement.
{"formula": "CaSO4", "space_group": "Cmcm", "property": "shifts of the vibrations at Γ with pressure", "method": {"name": "harmonic modes at Γ, from force constants by perturbation theory in r²SCAN, in cells with 2% less and more volume, with the shape and atoms relaxed", "program": "The DFT code, with our own scripts for the modes and their slopes", "known_error": "In our tests on 14 insulators without moments, half of 62 measured slopes, all under 10 cm⁻¹ per GPa, were met within 0.4, and nine in ten within 1.1."}, "notes": ["A Grüneisen parameter is −d ln ν/d ln V, and a slope is that times the frequency over the bulk modulus, both at zero pressure and 0 K.", "In our tests, two codes' Grüneisen parameters differed by up to 0.15 for lines above 170 cm⁻¹, and mostly by up to 0.4 for those from 90 to 150, and none under 90 was compared. For a line near 90 cm⁻¹ that pressure softens fast, they were −5.9 and −4.4.", "Polar modes are taken at their transverse frequencies.", "The remaining notes are on the crystal's structure and ground state.", "The gap in r²SCAN is typically 20 to 30% too narrow, by our tests."], "structure": {"cell": {"a": 7.005, "b": 6.203, "c": 7.011}, "sites": [["Ca", "4c", 0, 0.1495, 0.25], ["S", "4c", 0, 0.6531, 0.25], ["O", "8f", 0, 0.2036, 0.5813], ["O", "8g", 0.1702, 0.512, 0.25]], "relaxed_in": "r²SCAN", "starting_structure": "a measured one from the Crystallography Open Database"}, "values": {"highest_mode_slope_cm-1_per_GPa": 5.8, "highest_mode_gruneisen_parameter": 0.34, "least_gruneisen_parameter_of_modes_from_50_cm-1": -2.3, "modes": [{"frequency_cm-1": 61, "symmetry": "B1g", "allowed_in": "Raman", "gruneisen_parameter": -2.3, "slope_cm-1_per_GPa": -2.0, "kinetic_energy_and_motion": "O 49%, Ca 26%, S 25%; shifts SO₄ groups"}, {"frequency_cm-1": 126, "symmetry": "Ag", "allowed_in": "Raman", "gruneisen_parameter": 0.5, "slope_cm-1_per_GPa": 1.0, "kinetic_energy_and_motion": "Ca 39%, O 39%, S 21%; shifts SO₄ groups"}, {"frequency_cm-1": 135, "symmetry": "B1g", "allowed_in": "Raman", "gruneisen_parameter": 0.2, "slope_cm-1_per_GPa": 0.5, "kinetic_energy_and_motion": "O 64%, Ca 35%; turns SO₄ groups"}, {"frequency_cm-1": 153, "symmetry": "B3g", "allowed_in": "Raman", "gruneisen_parameter": 0.4, "slope_cm-1_per_GPa": 1.0, "kinetic_energy_and_motion": "O 50%, S 34%, Ca 16%; shifts SO₄ groups"}, {"frequency_cm-1": 164, "symmetry": "Au", "allowed_in": "neither Raman nor infrared", "gruneisen_parameter": 0.2, "slope_cm-1_per_GPa": 0.6, "kinetic_energy_and_motion": "O 100%; turns SO₄ groups"}, {"frequency_cm-1": 166, "symmetry": "B2g", "allowed_in": "Raman", "gruneisen_parameter": 1.0, "slope_cm-1_per_GPa": 2.5, "kinetic_energy_and_motion": "O 100%; turns SO₄ groups"}, {"frequency_cm-1": 167, "symmetry": "B3u", "allowed_in": "infrared", "gruneisen_parameter": 0.1, "slope_cm-1_per_GPa": 0.2, "kinetic_energy_and_motion": "O 58%, Ca 39%"}, {"frequency_cm-1": 173, "symmetry": "B3g", "allowed_in": "Raman", "gruneisen_parameter": 1.43, "slope_cm-1_per_GPa": 3.6, "kinetic_energy_and_motion": "O 80%, Ca 20%; turns SO₄ groups"}, {"frequency_cm-1": 191, "symmetry": "B1u", "allowed_in": "infrared", "gruneisen_parameter": 0.93, "slope_cm-1_per_GPa": 2.6, "kinetic_energy_and_motion": "O 73%, Ca 25%; turns SO₄ groups"}, {"frequency_cm-1": 224, "symmetry": "B1g", "allowed_in": "Raman", "gruneisen_parameter": 4.64, "slope_cm-1_per_GPa": 15.2, "kinetic_energy_and_motion": "O 54%, Ca 39%"}, {"frequency_cm-1": 228, "symmetry": "B3u", "allowed_in": "infrared", "gruneisen_parameter": 4.56, "slope_cm-1_per_GPa": 15.2, "kinetic_energy_and_motion": "O 64%, Ca 32%"}, {"frequency_cm-1": 238, "symmetry": "Ag", "allowed_in": "Raman", "gruneisen_parameter": 2.53, "slope_cm-1_per_GPa": 8.8, "kinetic_energy_and_motion": "Ca 60%, O 29%"}, {"frequency_cm-1": 238, "symmetry": "B2u", "allowed_in": "infrared", "gruneisen_parameter": 2.42, "slope_cm-1_per_GPa": 8.4, "kinetic_energy_and_motion": "Ca 70%, O 24%"}, {"frequency_cm-1": 265, "symmetry": "B3g", "allowed_in": "Raman", "gruneisen_parameter": 2.45, "slope_cm-1_per_GPa": 9.5, "kinetic_energy_and_motion": "Ca 62%, O 36%"}, {"frequency_cm-1": 268, "symmetry": "B1u", "allowed_in": "infrared", "gruneisen_parameter": 2.62, "slope_cm-1_per_GPa": 10.2, "kinetic_energy_and_motion": "O 48%, Ca 45%"}, {"frequency_cm-1": 408, "symmetry": "B2g", "allowed_in": "Raman", "gruneisen_parameter": -0.04, "slope_cm-1_per_GPa": -0.2, "kinetic_energy_and_motion": "O 100%; bends SO₄ groups"}, {"frequency_cm-1": 414, "symmetry": "Au", "allowed_in": "neither Raman nor infrared", "gruneisen_parameter": 0.06, "slope_cm-1_per_GPa": 0.4, "kinetic_energy_and_motion": "O 100%; bends SO₄ groups"}, {"frequency_cm-1": 488, "symmetry": "Ag", "allowed_in": "Raman", "gruneisen_parameter": 0.42, "slope_cm-1_per_GPa": 3.0, "kinetic_energy_and_motion": "O 100%; bends SO₄ groups"}, {"frequency_cm-1": 501, "symmetry": "B2u", "allowed_in": "infrared", "gruneisen_parameter": 0.48, "slope_cm-1_per_GPa": 3.5, "kinetic_energy_and_motion": "O 100%; bends SO₄ groups"}, {"frequency_cm-1": 581, "symmetry": "B1u", "allowed_in": "infrared", "gruneisen_parameter": 0.04, "slope_cm-1_per_GPa": 0.3, "kinetic_energy_and_motion": "O 74%, S 26%; bends SO₄ groups"}, {"frequency_cm-1": 596, "symmetry": "B3u", "allowed_in": "infrared", "gruneisen_parameter": 0.13, "slope_cm-1_per_GPa": 1.1, "kinetic_energy_and_motion": "O 75%, S 25%; bends SO₄ groups"}, {"frequency_cm-1": 598, "symmetry": "B1g", "allowed_in": "Raman", "gruneisen_parameter": 0.12, "slope_cm-1_per_GPa": 1.1, "kinetic_energy_and_motion": "O 75%, S 25%; bends SO₄ groups"}, {"frequency_cm-1": 617, "symmetry": "B3g", "allowed_in": "Raman", "gruneisen_parameter": 0.19, "slope_cm-1_per_GPa": 1.7, "kinetic_energy_and_motion": "O 78%, S 20%; bends SO₄ groups"}, {"frequency_cm-1": 662, "symmetry": "B2u", "allowed_in": "infrared", "gruneisen_parameter": 0.28, "slope_cm-1_per_GPa": 2.7, "kinetic_energy_and_motion": "O 73%, S 26%; bends SO₄ groups"}, {"frequency_cm-1": 666, "symmetry": "Ag", "allowed_in": "Raman", "gruneisen_parameter": 0.28, "slope_cm-1_per_GPa": 2.8, "kinetic_energy_and_motion": "O 74%, S 26%; bends SO₄ groups"}, {"frequency_cm-1": 1006, "symmetry": "B2u", "allowed_in": "infrared", "gruneisen_parameter": 0.33, "slope_cm-1_per_GPa": 4.9, "kinetic_energy_and_motion": "O 100%; stretches S–O symmetrically"}, {"frequency_cm-1": 1010, "symmetry": "Ag", "allowed_in": "Raman", "gruneisen_parameter": 0.33, "slope_cm-1_per_GPa": 4.9, "kinetic_energy_and_motion": "O 99%; stretches S–O symmetrically"}, {"frequency_cm-1": 1089, "symmetry": "B1u", "allowed_in": "infrared", "gruneisen_parameter": 0.37, "slope_cm-1_per_GPa": 5.8, "kinetic_energy_and_motion": "O 58%, S 42%; stretches S–O antisymmetrically"}, {"frequency_cm-1": 1107, "symmetry": "B1g", "allowed_in": "Raman", "gruneisen_parameter": 0.25, "slope_cm-1_per_GPa": 4.0, "kinetic_energy_and_motion": "O 58%, S 42%; stretches S–O antisymmetrically"}, {"frequency_cm-1": 1121, "symmetry": "B3u", "allowed_in": "infrared", "gruneisen_parameter": 0.24, "slope_cm-1_per_GPa": 4.0, "kinetic_energy_and_motion": "O 56%, S 44%; stretches S–O antisymmetrically"}, {"frequency_cm-1": 1124, "symmetry": "Ag", "allowed_in": "Raman", "gruneisen_parameter": 0.3, "slope_cm-1_per_GPa": 4.9, "kinetic_energy_and_motion": "O 57%, S 42%; stretches S–O antisymmetrically"}, {"frequency_cm-1": 1148, "symmetry": "B2u", "allowed_in": "infrared", "gruneisen_parameter": 0.33, "slope_cm-1_per_GPa": 5.5, "kinetic_energy_and_motion": "O 56%, S 44%; stretches S–O antisymmetrically"}, {"frequency_cm-1": 1152, "symmetry": "B3g", "allowed_in": "Raman", "gruneisen_parameter": 0.34, "slope_cm-1_per_GPa": 5.8, "kinetic_energy_and_motion": "O 56%, S 43%; stretches S–O antisymmetrically"}], "bulk_modulus_GPa": 68, "percent_change_of_axes_for_1_percent_of_volume": {"a": 0.4, "b": 0.29, "c": 0.32}}, "measured": ["Measured: bulk modulus 54.38 GPa (anhydrite, 298 K).", "Measured: bulk modulus 54.9 GPa (anhydrite, single crystal, 298 K, adiabatic).", "Measured: bulk modulus 54.9 GPa (anhydrite, 298 K, adiabatic, Voigt-Reuss-Hill average)."], "ground_state": {"method": "r²SCAN", "program": "dft", "energy_above_hull_meV_per_atom": 0, "magnetic_order": "none"}, "notes_on_the_results": {"notes": ["A separate calculation of its harmonic spectrum, by frozen waves, found no imaginary mode at its own wavevectors."]}, "run_times": {"this_property": ["r²SCAN relaxation in a fixed cell, 6 runs (12 atoms, 256 k-points): from 8 s (2 steps) to 14 s (5 steps) on 16 vCPUs (AMD EPYC), summing to 61 s.", "r²SCAN DFPT Γ-point phonons with their ground state, 3 runs (12 atoms, 72 k-points): 12 to 13 s each on 16 vCPUs (AMD EPYC), summing to 37 s.", "Together these used 26 vCPU-minutes."]}}